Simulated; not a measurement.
{"formula": "Li2W2O7", "space_group": "P-1", "property": "point defect", "of": {"defect": "interstitial O"}, "method": {"name": "HSE06 supercell at one k-point, with the atoms held where r²SCAN left them after a search in PBEsol, and corrected for its size", "program": "VASP 6.6.1, with our DFT code for the band gap and the permittivities, and pydefect 0.10.1 for the correction"}, "notes": ["Charges from +2 to −2 were calculated, in a supercell of 88 atoms whose images lie 9.6 Å apart. There, at one mean-value k-point, away from Γ, VASP relaxed 18 defect structures with PBEsol, and then, with r²SCAN, the best at each charge that the defect held. A relaxation stops, often at its first step in the second functional, once it is predicted to gain under 4 meV more in the first or 8 meV in the second, and that gain is counted. One that runs out of steps may have up to 50 meV left. The size correction (after Kumagai and Oba) uses a static permittivity of 5.9 to 11.6 by axis.", "Each charge's spin was chosen at a k-point that splits degenerate levels, and in PBEsol unless another came close there, so a higher one may be the true one. Only its likeliest places were calculated, so a lower one may have been missed. Only the nearest neighbours are listed, so longer bonds may be left out.", "In such a compound of W, HSE06's gap may be too wide as well as too narrow, and the levels' depths err with it.", "The remaining notes are on the crystal's structure and ground state.", "In a wide-gap oxide of Ti, V, Nb, Ta, Mo or W, the gap in r²SCAN is typically 0 to 15% below the measured edge of absorption, by our tests."], "caution": "Some of these results are doubtful; see the notes after them.", "values": {"host_band_gap_eV": 5.11, "stable_charges": [2, 1, 0, -2], "transition_levels": [{"charges": "+2/+1", "above_valence_band_eV": 1.3, "below_conduction_band_eV": 3.81}, {"charges": "+1/0", "above_valence_band_eV": 1.7, "below_conduction_band_eV": 3.41}, {"charges": "0/-2", "above_valence_band_eV": 3.15, "below_conduction_band_eV": 1.96}]}, "structure": {"cell": {"a": 5.06, "b": 7.049, "c": 8.33, "alpha": 69.66, "beta": 77.44, "gamma": 84.82}, "sites": [["Li", "2i", 0.3093, 0.2394, 0.4046], ["Li", "2i", 0.1409, 0.5024, 0.7666], ["W", "2i", 0.1873, 0.9507, 0.8354], ["W", "2i", 0.3017, 0.7466, 0.3221], ["O", "2i", 0.0497, 0.1063, 0.6323], ["O", "2i", 0.0799, 0.7118, 0.8679], ["O", "2i", 0.1801, 0.9144, 0.0749], ["O", "2i", 0.1789, 0.5217, 0.3201], ["O", "2i", 0.3553, 0.6868, 0.5362], ["O", "2i", 0.3529, 0.2522, 0.7999], ["O", "2i", 0.4607, 0.0623, 0.266]], "relaxed_in": "r²SCAN", "starting_structure": "a calculated one from the Materials Project"}, "ground_state": {"method": "r²SCAN", "program": "our DFT code", "energy_above_hull_meV_per_atom": 0, "magnetic_order": "none"}, "notes_on_the_results": {"notes": ["VASP then ran HSE06 on five of the defect's structures and on the perfect cell, with the atoms held. Those are the states that were stable in r²SCAN or might become so, and the hybrid hasn't tested any other charge. The valence-band top is the perfect cell's highest level, moved by r²SCAN's step from its k-point to the true top, and the gap of 5.1 eV is HSE06's by our DFT code. These values leave out spin–orbit coupling, which narrows the ground state's gap by 0.03 eV.", "As the Fermi level rises through the gap, the defect's charge goes from +2 to +1, then 0, then −2. (+2/+1) lies 1.30 eV above the valence-band top and 3.81 eV below the conduction-band bottom. (+1/0) lies 1.70 eV above the valence-band top and 3.41 eV below the conduction-band bottom. (0/−2) lies 3.15 eV above the valence-band top and 1.96 eV below the conduction-band bottom. It takes more than one electron at once (negative U), and there the charge −1 lies 0.35 eV higher.", "Counting from the valence-band top, the study from r²SCAN's energies, in the same gap, has (+2/+1) at 1.20 eV; (+1/0) at 1.62 eV; (0/−2) at 3.00 eV.", "At a charge of −2, it has 1 W at 1.80 Å and 2 Li at 2.03 to 2.09 Å, and 2 O atoms have moved 0.7 to 0.9 Å away from it. At a charge of 0, it has 1 O at 1.51 Å. At a charge of +1, with one unpaired electron and 92% of the atoms' spin on two O, it has 1 O at 1.33 Å. At a charge of +2, with two unpaired electrons and 97% of the atoms' spin on two O, it has 1 O at 1.23 Å.", "At a charge of 0, HSE06 leaves a force of 1.4 eV/Å, net of any in the perfect cell, on an atom, so that state might gain up to some tenths of an eV by relaxing.", "The remaining notes are on the crystal's structure and ground state.", "The crystal's relaxation moved far from the starting structure."], "on_the_method": {"known_error": "This sort of defect wasn't checked systematically, but donors' levels deeper than 0.1 eV were 0.3 eV from measured ones on average, and anion vacancies' 0.5 eV."}}, "run_times": {"this_property": ["Our DFT code, r²SCAN single point (22 atoms, 45 k-points): 18 s on 4 vCPUs (AMD EPYC).", "Our DFT code, HSE06 single point with band energies (22 atoms, 24 k-points, bands at 4 k-points): 87 s on 16 vCPUs (AMD EPYC).", "Our DFT code, r²SCAN single point with band energies (22 atoms, 72 k-points, bands at 4 k-points): 10 s on 16 vCPUs (AMD EPYC).", "Our DFT code, r²SCAN DFPT Γ-point phonons, permittivity and Born charges with their ground state (22 atoms, 45 k-points, further k-points of its own for the field's response): 45 s on 16 vCPUs (AMD EPYC).", "pydefect, finite-size charge corrections, 21 runs: 2 to 4 s each on 4 vCPUs (AMD EPYC), summing to 50 s.", "Its runs, timed or not, include those on the perfect crystal, and the semilocal search for the defect's structures."]}}